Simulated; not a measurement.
{"formula": "Eu2MgH6", "space_group": "P-3m1", "property": "refractive index and optical absorption", "method": {"name": "r²SCAN by independent particles, moved to HSE06's gap, without excitons, local fields, phonons or spin–orbit coupling", "program": "dft", "known_error": "We have no test on magnets, and in our tests on 54 other crystals with direct gaps over 1.2 eV, it missed the refractive index measured below the gap by 3% on average."}, "notes": ["The onsets share the error of HSE06's gap. In our tests on three rock-salt chalcogenides of divalent europium, HSE06's gap was 1 to 1.5 eV narrower than the measured one, and we have no test on its other compounds.", "The remaining notes are on the crystal's structure and ground state.", "r²SCAN can make the volume of a compound of divalent Eu 5% too small.", "r²SCAN puts europium's filled 4f states too high, so the real gap may be much wider than r²SCAN's.", "r²SCAN can choose the wrong magnetic order, or give one to a crystal that really has none."], "caution": "Some of these results are doubtful; see the notes after them.", "values": {"refractive_index_at_long_wavelengths": 2.39, "electronic_permittivity": 5.73, "refractive_index_at_589_nm": 2.89, "refractive_index_at_589_nm_by_polarisation": {"across c": 2.72, "along c": 3.21}, "birefringence_at_long_wavelengths": 0.119, "birefringence_at_589_nm": 0.484, "abbe_number": null, "onset_of_direct_absorption_at_1_per_μm_eV": 2.16, "onset_above_band_gap_eV": 0.43, "onset_of_direct_absorption_at_10_per_μm_eV": 2.37, "direct_absorption_at_589_nm_per_μm": 0, "efficiency_of_an_ideal_solar_cell_0.5_μm_thick_by_direct_absorption_percent": 14.6}, "structure": {"cell": {"a": 5.382, "c": 4.068}, "sites": [["Eu", "2d", "1/3", "2/3", 0.2612], ["Mg", "1a", 0, 0, 0], ["H", "6i", 0.1797, 0.8203, 0.7627]], "relaxed_in": "r²SCAN", "starting_structure": "a calculated one from the Materials Project"}, "ground_state": {"method": "r²SCAN", "program": "dft", "energy_above_hull_meV_per_atom": 7, "magnetic_order": "ferromagnetic"}, "notes_on_the_results": {"notes": ["Every transition is moved up by 1.45 eV, which makes the least direct gap 2.16 eV, as in HSE06. The band gap in HSE06 is 1.73 eV, and without phonons nothing is absorbed between the two.", "The transition across r²SCAN's least direct gap, at K, is allowed: its Kane energy 2|p|²/m is 1.13 eV, as a mean over polarisations (0.00 across c and 3.4 along c).", "Some polarisation reaches 1 per μm at 2.16 eV, and at 2.27 eV all of them do, a spread of 0.11 eV. By axis, it is first reached at 2.27 eV across c and 2.16 eV along c.", "Up to 9 eV, the mean ε₂, smoothed, has peaks of 6.7 at 2.8 eV and 7.1 at 7.8 eV.", "The mean index rises by 0.4958 from 656 to 486 nm, for an Abbe number of 3.8, which doesn't count, since the crystal absorbs at or near those wavelengths.", "Sunlight (AM1.5G) offers 21.6 mA/cm² above the band gap of 1.73 eV, of which a film 500 nm thick on a mirror, with no reflection at its front, absorbs 11.2 by direct transitions. With only the radiative loss of a perfect absorber with that gap, a film's efficiency would be 14.6%. With so indirect a gap a real film also absorbs with a phonon's help, as silicon does, and could be far more efficient. That is as uncertain as the absorption near the edge.", "The shift exceeds the gap that it corrects, so the strength of the absorption near the edge is uncertain. Where that absorption is strong, the index is uncertain too, even at long wavelengths. In a magnet one shift for all transitions is crude, and those within an ion's own shell, which colour many such crystals, are missing. r²SCAN misplaces the f levels of Eu, so the transitions from or to them are unreliable."]}, "run_times": {"this_property": ["HSE06 single point with band energies (9 atoms, 80 k-points, bands at 8 k-points, spin-polarised): 24 s on 16 vCPUs (AMD EPYC).", "r²SCAN single point with independent-particle optics, 2 runs (9 atoms, 480 k-points, spin-polarised): 32 s (1 k-point for the optics, 36 empty bands) and 8.0 min (49 empty bands) on 4 vCPUs (AMD EPYC).", "Together these used 40 vCPU-minutes."]}}